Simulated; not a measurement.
{"material": "amorphous Mg₀.₈Al₀.₂O₁.₁ on Si", "family": "amorphous insulators on silicon, germanium and other cubic channels", "design": {"channel": "Si", "host": "Mg", "guest": "Al", "share": 0.2, "nitrogen": 0}, "what": "one periodic stack of amorphous Mg₀.₈Al₀.₂O₁.₁ and Si(001), with two interfaces", "formula": "Al14Mg56O93Si88", "method": "A stack is periodic, with two abrupt interfaces on Si(001), and has no native oxide, interlayer, hydrogen or fixed charge. The insulator has just enough extra anions to take the electrons of the faces' cut bonds. The insulator was melted and quenched between the faces by the learned potential PET-MAD, with every mass set to 25 u, under restraints that keep the channel whole, its back bonds free of anions, the anions apart and the film unpolarised. Then r²SCAN relaxed it for up to about eight steps at one k-point, with the channel's inner planes held, and lined up the two sides by the potentials at their atoms. The insulator's edges are medians over 6 cells of the glass alone, which PET-MAD quenched and r²SCAN relaxed. They are from PBE0 with 1/ε∞ of exact exchange, in one snapshot of PET-MAD's zero-point and 300 K vibrations. The channel's edges are HSE06's at r²SCAN's lattice, with the valence edge raised as spin–orbit coupling raises r²SCAN's. The code is our DFT code, but for the channel's lattice and spin–orbit shift and the glass's ε∞, which are VASP's.", "check_against_measurements": {"summary": "This method failed its check, against internal photoemission from one group on 12 channels and photoemission from seven groups on silicon. Between channels, a change in the insulator's conduction edge over the channel's valence edge was 0.68 eV off (root mean square), where 0.5 was allowed and predicting no change gives 0.70. A change of insulator was 0.69 eV off for electrons, against 0.64, and 0.87 for holes, against 0.92. Without silica, both were about twice as far off as predicting no change. Against internal photoemission, the conduction edges of insulators other than silica lay 0.5 eV too low on silicon, on average, and 0.5 eV too high on germanium. Barriers for holes were 0.7 eV too high on average, and Al₂O₃'s and HfO₂'s on silicon 0.9 to 2.3 eV too high. Nine of the alloy channels weren't compared, SiGe among them. The channel's gap, which the barrier for electrons subtracts, is unchecked, as are the density, the permittivity and the bonds.", "properties": {}}, "caveats": ["The potential feels no long-range field, and it sets where the ions near the interface end up, and so the interface's dipole. Melting eight pairs again in r²SCAN moved their mean barriers by up to 0.7 eV, and the standard errors leave that out.", "A stack has a gap if r²SCAN gives it over 0.3 eV at its one k-point. The others are averaged in, and the mean is unsound if they are the majority.", "By our own rule, a cell is partly crystallised if its cations' strongest Bragg peak is over half a perfect crystal's. Glassy ones have 0.15 to 0.4 of it, and some lie between.", "The hybrid's gaps of these glasses can miss those of real films by about 2 eV either way. Silica's is 9.9 eV against a measured 8.9 (Afanas'ev and Stesmans, 2000)."], "against_photoemission": "This very pair wasn't compared. In the check's MgO on Si, the insulator's conduction edge over the channel's valence edge is 0.80 eV below one group's measured value, and the barrier for holes is 0.31 eV above what follows from that group's gap of the insulator. This design may miss by another amount.", "this_stack": {"electron_barrier_ev": 1.13, "hole_barrier_ev": 3.822, "r2scan_gap_at_one_k_point_ev": 1.132}, "mean_of_all_stacks": {"electron_barrier_ev": 1.665, "hole_barrier_ev": 3.286, "percent_with_a_gap": 90.0}, "partly_crystallised": false, "strongest_bragg_peak_of_the_cations": 0.184, "mean_atom_of_the_channel_faces": {"bonds_to_insulator_anions": 2.0, "bonds_to_insulator_cations": 0.062, "bonds_along_the_face": 0.0, "share_with_under_four_bonds": 0.0}, "largest_force_left_ev_angstrom": 0.087, "quench_ps": 14.4, "structure_from_learned_potential": {"lattice_angstrom": [[10.88, 0.0, 0.0], [0.0, 10.88, 0.0], [0.0, 0.0, 32.018]], "sites_fractional": [["Si", 0.008, 0.0366, 0.4327], ["Si", 0.229, 0.2323, 0.4269], ["Si", 0.9871, 0.4896, 0.4285], ["Si", 0.2877, 0.7747, 0.4288], ["Si", 0.4822, 0.9898, 0.4213], ["Si", 0.7853, 0.2766, 0.4262], ["Si", 0.5372, 0.5094, 0.4276], ["Si", 0.7212, 0.7353, 0.4268], ["Si", 0.1268, 0.3801, 0.3849], ["Si", 0.3671, 0.1273, 0.3816], ["Si", 0.1237, 0.8794, 0.391], ["Si", 0.3853, 0.6232, 0.3863], ["Si", 0.6379, 0.3761, 0.3822], ["Si", 0.8812, 0.1307, 0.3824], ["Si", 0.6226, 0.8752, 0.381], ["Si", 0.8749, 0.6306, 0.3864], ["Si", 0.0048, 0.2553, 0.3399], ["Si", 0.2442, 0.997, 0.3412], ["Si", 0.0028, 0.7547, 0.3437], ["Si", 0.2542, 0.503, 0.3422], ["Si", 0.5017, 0.2518, 0.3412], ["Si", 0.7528, 0.0024, 0.3407], ["Si", 0.4995, 0.7478, 0.3395], ["Si", 0.7565, 0.5052, 0.34], ["Si", 0.125, 0.125, 0.2973], ["Si", 0.375, 0.375, 0.2973], ["Si", 0.125, 0.625, 0.2973], ["Si", 0.375, 0.875, 0.2973], ["Si", 0.625, 0.125, 0.2973], ["Si", 0.875, 0.375, 0.2973], ["Si", 0.625, 0.625, 0.2973], ["Si", 0.875, 0.875, 0.2973], ["Si", 0.0, 0.0, 0.2549], ["Si", 0.25, 0.25, 0.2549], ["Si", 0.0, 0.5, 0.2549], ["Si", 0.25, 0.75, 0.2549], ["Si", 0.5, 0.0, 0.2549], ["Si", 0.75, 0.25, 0.2549], ["Si", 0.5, 0.5, 0.2549], ["Si", 0.75, 0.75, 0.2549], ["Si", 0.125, 0.375, 0.2124], ["Si", 0.375, 0.125, 0.2124], ["Si", 0.125, 0.875, 0.2124], ["Si", 0.375, 0.625, 0.2124], ["Si", 0.625, 0.375, 0.2124], ["Si", 0.875, 0.125, 0.2124], ["Si", 0.625, 0.875, 0.2124], ["Si", 0.875, 0.625, 0.2124], ["Si", 0.0, 0.25, 0.1699], ["Si", 0.25, 0.0, 0.1699], ["Si", 0.0, 0.75, 0.1699], ["Si", 0.25, 0.5, 0.1699], ["Si", 0.5, 0.25, 0.1699], ["Si", 0.75, 0.0, 0.1699], ["Si", 0.5, 0.75, 0.1699], ["Si", 0.75, 0.5, 0.1699], ["Si", 0.125, 0.125, 0.1274], ["Si", 0.375, 0.375, 0.1274], ["Si", 0.125, 0.625, 0.1274], ["Si", 0.375, 0.875, 0.1274], ["Si", 0.625, 0.125, 0.1274], ["Si", 0.875, 0.375, 0.1274], ["Si", 0.625, 0.625, 0.1274], ["Si", 0.875, 0.875, 0.1274], ["Si", 0.9979, 0.0026, 0.0814], ["Si", 0.2478, 0.2514, 0.0829], ["Si", 0.0071, 0.4969, 0.0859], ["Si", 0.2455, 0.7564, 0.0852], ["Si", 0.4967, 0.0028, 0.0865], ["Si", 0.7499, 0.2494, 0.0832], ["Si", 0.4994, 0.501, 0.0853], ["Si", 0.7509, 0.7524, 0.0839], ["Si", 0.1324, 0.3833, 0.0388], ["Si", 0.3717, 0.1208, 0.0418], ["Si", 0.1251, 0.877, 0.0381], ["Si", 0.3796, 0.6367, 0.0457], ["Si", 0.6166, 0.3729, 0.0416], ["Si", 0.8766, 0.1314, 0.0366], ["Si", 0.6253, 0.888, 0.044], ["Si", 0.887, 0.6251, 0.0449], ["Si", 0.9796, 0.2894, 0.996], ["Si", 0.2725, 0.9809, 0.9958], ["Si", 0.0302, 0.7203, 0.9979], ["Si", 0.2552, 0.5302, 0.9996], ["Si", 0.5064, 0.2265, 0.9983], ["Si", 0.7241, 0.0236, 0.9968], ["Si", 0.4838, 0.7801, 0.003], ["Si", 0.7661, 0.4894, 0.0069], ["O", 0.7319, 0.7685, 0.6994], ["O", 0.62, 0.3994, 0.916], ["Mg", 0.6719, 0.8762, 0.5691], ["O", 0.2061, 0.6821, 0.7889], ["O", 0.1421, 0.0234, 0.8109], ["O", 0.258, 0.7148, 0.7134], ["Mg", 0.6103, 0.6332, 0.694], ["O", 0.4625, 0.2532, 0.5323], ["O", 0.3043, 0.4837, 0.7587], ["O", 0.3798, 0.5661, 0.5422], ["O", 0.8622, 0.4281, 0.6185], ["Mg", 0.2834, 0.6219, 0.9115], ["Al", 0.8191, 0.3246, 0.6589], ["O", 0.6976, 0.5374, 0.7378], ["O", 0.1931, 0.5256, 0.867], ["Al", 0.0027, 0.9699, 0.7184], ["Mg", 0.2297, 0.0403, 0.6509], ["Al", 0.3937, 0.3762, 0.7299], ["Mg", 0.2151, 0.1659, 0.7397], ["Mg", 0.2916, 0.2008, 0.5228], ["Mg", 0.634, 0.6145, 0.7873], ["O", 0.1323, 0.0492, 0.7033], ["Mg", 0.7793, 0.5991, 0.6038], ["Mg", 0.6627, 0.822, 0.9269], ["O", 0.042, 0.5429, 0.4723], ["Mg", 0.8545, 0.1672, 0.5182], ["O", 0.9684, 0.7752, 0.8455], ["Al", 0.526, 0.021, 0.85], ["O", 0.5418, 0.7276, 0.9602], ["Mg", 0.3443, 0.5178, 0.8328], ["Al", 0.8149, 0.387, 0.5653], ["O", 0.0038, 0.0273, 0.8979], ["Mg", 0.5079, 0.7567, 0.8457], ["O", 0.262, 0.7182, 0.4747], ["O", 0.9663, 0.7526, 0.9535], ["O", 0.6241, 0.1359, 0.9816], ["O", 0.3796, 0.9385, 0.6559], ["Al", 0.1176, 0.7156, 0.7426], ["O", 0.7369, 0.2182, 0.4708], ["O", 0.445, 0.2561, 0.9537], ["Mg", 0.0627, 0.4444, 0.5247], ["O", 0.8867, 0.3807, 0.4406], ["O", 0.7901, 0.2787, 0.775], ["Mg", 0.4973, 0.6183, 0.5858], ["O", 0.4892, 0.1608, 0.8734], ["O", 0.9138, 0.4915, 0.8947], ["O", 0.9415, 0.3189, 0.5394], ["Mg", 0.8619, 0.6106, 0.8469], ["Mg", 0.9962, 0.7351, 0.5822], ["O", 0.7146, 0.9154, 0.6297], ["O", 0.6001, 0.9029, 0.8755], ["O", 0.825, 0.7738, 0.5618], ["O", 0.5528, 0.0606, 0.459], ["Al", 0.298, 0.0086, 0.8021], ["Mg", 0.7538, 0.1025, 0.5941], ["O", 0.0289, 0.8463, 0.752], ["O", 0.0884, 0.5967, 0.5579], ["O", 0.5736, 0.0979, 0.8025], ["O", 0.4549, 0.6316, 0.803], ["Mg", 0.7627, 0.853, 0.8466], ["O", 0.4584, 0.6128, 0.8854], ["O", 0.7535, 0.8059, 0.4706], ["O", 0.8424, 0.1672, 0.6494], ["Mg", 0.942, 0.2491, 0.7416], ["O", 0.1469, 0.1828, 0.6262], ["O", 0.8872, 0.0686, 0.7405], ["Mg", 0.4883, 0.1091, 0.7432], ["O", 0.3768, 0.8755, 0.9848], ["O", 0.0317, 0.272, 0.9492], ["Al", 0.5501, 0.4225, 0.6508], ["O", 0.5682, 0.7439, 0.5475], ["Mg", 0.6712, 0.3616, 0.7392], ["Mg", 0.0713, 0.3896, 0.8877], ["O", 0.1438, 0.9206, 0.6117], ["Mg", 0.2415, 0.5314, 0.583], ["Mg", 0.7168, 0.9917, 0.4745], ["O", 0.1205, 0.1345, 0.4425], ["O", 0.7586, 0.5265, 0.5482], ["O", 0.316, 0.8606, 0.5537], ["O", 0.0592, 0.8407, 0.5335], ["O", 0.6119, 0.0159, 0.7117], ["O", 0.7164, 0.5079, 0.8288], ["Mg", 0.7204, 0.679, 0.5187], ["Mg", 0.7599, 0.1054, 0.7867], ["O", 0.3397, 0.5123, 0.9577], ["O", 0.6601, 0.7912, 0.8], ["O", 0.8583, 0.3815, 0.9851], ["Mg", 0.7786, 0.046, 0.6883], ["Al", 0.5407, 0.2408, 0.5803], ["O", 0.3276, 0.2533, 0.7022], ["O", 0.8425, 0.0158, 0.832], ["Mg", 0.1359, 0.2048, 0.8258], ["Al", 0.3565, 0.6509, 0.759], ["O", 0.7542, 0.943, 0.9569], ["Mg", 0.3108, 0.8271, 0.6124], ["Mg", 0.367, 0.8591, 0.709], ["Mg", 0.0812, 0.2141, 0.5683], ["O", 0.7031, 0.272, 0.5707], ["O", 0.5674, 0.1008, 0.6047], ["O", 0.6301, 0.6223, 0.4453], ["Mg", 0.2998, 0.5843, 0.6709], ["O", 0.2101, 0.3569, 0.5478], ["Al", 0.47, 0.2391, 0.816], ["Mg", 0.1262, 0.6828, 0.8442], ["Mg", 0.6067, 0.2143, 0.9189], ["O", 0.2365, 0.0246, 0.9481], ["O", 0.353, 0.6589, 0.6208], ["O", 0.7755, 0.1998, 0.8998], ["O", 0.3571, 0.9825, 0.7521], ["Al", 0.175, 0.9369, 0.5551], ["O", 0.9085, 0.6841, 0.6375], ["O", 0.9189, 0.0233, 0.4746], ["O", 0.2021, 0.2507, 0.8833], ["Mg", 0.5535, 0.2397, 0.4791], ["Mg", 0.8542, 0.629, 0.9307], ["Al", 0.8222, 0.8127, 0.6572], ["Mg", 0.0084, 0.5153, 0.6607], ["Mg", 0.1143, 0.4655, 0.768], ["Mg", 0.3698, 0.2869, 0.8983], ["O", 0.9333, 0.0829, 0.5721], ["Mg", 0.3963, 0.739, 0.52], ["O", 0.5063, 0.4215, 0.4669], ["O", 0.0431, 0.5866, 0.7218], ["O", 0.7652, 0.7218, 0.8895], ["O", 0.5087, 0.2988, 0.7608], ["Mg", 0.1103, 0.6896, 0.5043], ["O", 0.7229, 0.5647, 0.966], ["O", 0.1022, 0.282, 0.7676], ["O", 0.9101, 0.3853, 0.7004], ["Mg", 0.8021, 0.37, 0.9212], ["Mg", 0.5507, 0.9896, 0.6496], ["O", 0.4579, 0.3414, 0.6159], ["Mg", 0.9043, 0.9291, 0.5331], ["O", 0.1752, 0.0869, 0.5387], ["Mg", 0.264, 0.3106, 0.6428], ["Mg", 0.9989, 0.059, 0.6287], ["Mg", 0.1198, 0.1406, 0.9229], ["O", 0.382, 0.9372, 0.8438], ["Mg", 0.2897, 0.9223, 0.8993], ["Mg", 0.3743, 0.4175, 0.5102], ["O", 0.1425, 0.6238, 0.984], ["Mg", 0.878, 0.5342, 0.7415], ["O", 0.6643, 0.3367, 0.6769], ["O", 0.3923, 0.8812, 0.4406], ["O", 0.9697, 0.2551, 0.8501], ["O", 0.736, 0.0138, 0.5344], ["Mg", 0.8538, 0.3769, 0.8222], ["Mg", 0.0165, 0.8483, 0.9038], ["Al", 0.893, 0.1228, 0.8733], ["O", 0.4863, 0.7316, 0.7289], ["O", 0.1936, 0.7777, 0.8943], ["O", 0.2986, 0.281, 0.4682], ["O", 0.6153, 0.5656, 0.6332], ["Mg", 0.5786, 0.4773, 0.8643], ["O", 0.9244, 0.9331, 0.6717], ["O", 0.183, 0.4735, 0.6439], ["Mg", 0.5387, 0.5504, 0.9429], ["O", 0.9566, 0.5136, 0.7987], ["Mg", 0.9968, 0.9226, 0.8098], ["Mg", 0.6294, 0.8473, 0.7418], ["O", 0.4525, 0.481, 0.6917], ["O", 0.3273, 0.1723, 0.7997], ["O", 0.4412, 0.374, 0.8446]]}, "structure_after_r2scan": {"lattice_angstrom": [[10.88, 0.0, 0.0], [0.0, 10.88, 0.0], [0.0, 0.0, 32.018]], "sites_fractional": [["Si", 0.0037, 0.0326, 0.4307], ["Si", 0.2235, 0.2282, 0.4251], ["Si", 0.9817, 0.4844, 0.4269], ["Si", 0.2827, 0.7703, 0.4275], ["Si", 0.4763, 0.9858, 0.4203], ["Si", 0.7799, 0.2721, 0.4247], ["Si", 0.532, 0.505, 0.4262], ["Si", 0.717, 0.7305, 0.4258], ["Si", 0.1235, 0.3781, 0.384], ["Si", 0.3637, 0.1248, 0.3808], ["Si", 0.1198, 0.8757, 0.3907], ["Si", 0.3811, 0.6203, 0.3857], ["Si", 0.6335, 0.3729, 0.3813], ["Si", 0.8775, 0.1278, 0.3813], ["Si", 0.6194, 0.8727, 0.3806], ["Si", 0.8716, 0.628, 0.3858], ["Si", 0.0025, 0.253, 0.3393], ["Si", 0.2415, 0.994, 0.3407], ["Si", 0.0004, 0.7522, 0.3431], ["Si", 0.2519, 0.5008, 0.3414], ["Si", 0.4989, 0.2491, 0.3406], ["Si", 0.7501, 0.9996, 0.3402], ["Si", 0.497, 0.7448, 0.3392], ["Si", 0.754, 0.5024, 0.3396], ["Si", 0.125, 0.125, 0.2973], ["Si", 0.375, 0.375, 0.2973], ["Si", 0.125, 0.625, 0.2973], ["Si", 0.375, 0.875, 0.2973], ["Si", 0.625, 0.125, 0.2973], ["Si", 0.875, 0.375, 0.2973], ["Si", 0.625, 0.625, 0.2973], ["Si", 0.875, 0.875, 0.2973], ["Si", 0.0, 0.0, 0.2549], ["Si", 0.25, 0.25, 0.2549], ["Si", 0.0, 0.5, 0.2549], ["Si", 0.25, 0.75, 0.2549], ["Si", 0.5, 0.0, 0.2549], ["Si", 0.75, 0.25, 0.2549], ["Si", 0.5, 0.5, 0.2549], ["Si", 0.75, 0.75, 0.2549], ["Si", 0.125, 0.375, 0.2124], ["Si", 0.375, 0.125, 0.2124], ["Si", 0.125, 0.875, 0.2124], ["Si", 0.375, 0.625, 0.2124], ["Si", 0.625, 0.375, 0.2124], ["Si", 0.875, 0.125, 0.2124], ["Si", 0.625, 0.875, 0.2124], ["Si", 0.875, 0.625, 0.2124], ["Si", 0.0, 0.25, 0.1699], ["Si", 0.25, 0.0, 0.1699], ["Si", 0.0, 0.75, 0.1699], ["Si", 0.25, 0.5, 0.1699], ["Si", 0.5, 0.25, 0.1699], ["Si", 0.75, 0.0, 0.1699], ["Si", 0.5, 0.75, 0.1699], ["Si", 0.75, 0.5, 0.1699], ["Si", 0.125, 0.125, 0.1274], ["Si", 0.375, 0.375, 0.1274], ["Si", 0.125, 0.625, 0.1274], ["Si", 0.375, 0.875, 0.1274], ["Si", 0.625, 0.125, 0.1274], ["Si", 0.875, 0.375, 0.1274], ["Si", 0.625, 0.625, 0.1274], ["Si", 0.875, 0.875, 0.1274], ["Si", 0.9978, 0.0019, 0.0816], ["Si", 0.2482, 0.25, 0.0829], ["Si", 0.0072, 0.4963, 0.0855], ["Si", 0.2464, 0.7549, 0.0851], ["Si", 0.4976, 0.0008, 0.086], ["Si", 0.7495, 0.2483, 0.083], ["Si", 0.5001, 0.4999, 0.0851], ["Si", 0.7508, 0.7517, 0.0839], ["Si", 0.1314, 0.3797, 0.0382], ["Si", 0.371, 0.1186, 0.0413], ["Si", 0.1228, 0.8738, 0.0381], ["Si", 0.3791, 0.6339, 0.0454], ["Si", 0.6152, 0.3707, 0.0408], ["Si", 0.8747, 0.1278, 0.0363], ["Si", 0.6239, 0.8832, 0.0431], ["Si", 0.8848, 0.6236, 0.0447], ["Si", 0.9776, 0.2846, 0.9959], ["Si", 0.2714, 0.9762, 0.9961], ["Si", 0.0281, 0.7167, 0.9975], ["Si", 0.2531, 0.5276, 0.9998], ["Si", 0.5065, 0.2227, 0.9975], ["Si", 0.723, 0.0186, 0.9962], ["Si", 0.4813, 0.7761, 0.0018], ["Si", 0.7656, 0.4869, 0.0065], ["O", 0.7211, 0.7528, 0.697], ["O", 0.6287, 0.3885, 0.9167], ["Mg", 0.6625, 0.8644, 0.5671], ["O", 0.2032, 0.6769, 0.787], ["O", 0.1356, 0.0116, 0.8064], ["O", 0.2499, 0.6989, 0.7113], ["Mg", 0.5997, 0.618, 0.6932], ["O", 0.4543, 0.2439, 0.5307], ["O", 0.2977, 0.4687, 0.7599], ["O", 0.3696, 0.5531, 0.5406], ["O", 0.8522, 0.4128, 0.6172], ["Mg", 0.2913, 0.6065, 0.9088], ["Al", 0.8093, 0.3092, 0.6575], ["O", 0.6898, 0.5223, 0.7366], ["O", 0.1963, 0.5127, 0.8642], ["Al", 0.9922, 0.9521, 0.7163], ["Mg", 0.2186, 0.023, 0.6489], ["Al", 0.3838, 0.3597, 0.7298], ["Mg", 0.2063, 0.1423, 0.7391], ["Mg", 0.2834, 0.1904, 0.5209], ["Mg", 0.6297, 0.5979, 0.7869], ["O", 0.1233, 0.0293, 0.7013], ["Mg", 0.7686, 0.5815, 0.6037], ["Mg", 0.665, 0.8111, 0.9269], ["O", 0.0368, 0.5342, 0.4712], ["Mg", 0.8478, 0.1551, 0.5162], ["O", 0.9729, 0.7601, 0.8445], ["Al", 0.5218, 0.006, 0.85], ["O", 0.5374, 0.7217, 0.9589], ["Mg", 0.3403, 0.4935, 0.8275], ["Al", 0.8053, 0.3736, 0.5639], ["O", 0.0049, 0.0149, 0.8949], ["Mg", 0.5096, 0.7378, 0.8459], ["O", 0.2575, 0.7098, 0.473], ["O", 0.9661, 0.7458, 0.9523], ["O", 0.6245, 0.1322, 0.9811], ["O", 0.3696, 0.9222, 0.6541], ["Al", 0.1103, 0.7005, 0.741], ["O", 0.7314, 0.2121, 0.469], ["O", 0.4454, 0.25, 0.9525], ["Mg", 0.0529, 0.4329, 0.5235], ["O", 0.8812, 0.3761, 0.4391], ["O", 0.7829, 0.2624, 0.7736], ["Mg", 0.4878, 0.6024, 0.5843], ["O", 0.4895, 0.1469, 0.8731], ["O", 0.917, 0.4806, 0.8938], ["O", 0.9319, 0.307, 0.538], ["Mg", 0.8629, 0.5962, 0.8459], ["Mg", 0.986, 0.7231, 0.5802], ["O", 0.7047, 0.9021, 0.6279], ["O", 0.5963, 0.8869, 0.8746], ["O", 0.8169, 0.7644, 0.5596], ["O", 0.5452, 0.0553, 0.4586], ["Al", 0.293, 0.9952, 0.8023], ["Mg", 0.7438, 0.0901, 0.5919], ["O", 0.0164, 0.8282, 0.7499], ["O", 0.0805, 0.5849, 0.5566], ["O", 0.569, 0.0811, 0.8017], ["O", 0.4495, 0.618, 0.8022], ["Mg", 0.7587, 0.8397, 0.8455], ["O", 0.4664, 0.5985, 0.8857], ["O", 0.7491, 0.7984, 0.4701], ["O", 0.8316, 0.1524, 0.6472], ["Mg", 0.9347, 0.232, 0.7401], ["O", 0.1377, 0.1672, 0.6249], ["O", 0.8771, 0.0523, 0.7379], ["Mg", 0.482, 0.0935, 0.7426], ["O", 0.3753, 0.8719, 0.9823], ["O", 0.0235, 0.2614, 0.9483], ["Al", 0.5396, 0.4065, 0.6503], ["O", 0.5598, 0.7294, 0.5465], ["Mg", 0.6634, 0.3463, 0.7382], ["Mg", 0.0719, 0.3796, 0.8855], ["O", 0.1327, 0.9048, 0.6097], ["Mg", 0.2324, 0.515, 0.5815], ["Mg", 0.7092, 0.9841, 0.4725], ["O", 0.1143, 0.1321, 0.4412], ["O", 0.7506, 0.5143, 0.5473], ["O", 0.3061, 0.845, 0.5525], ["O", 0.0509, 0.8289, 0.5311], ["O", 0.602, 0.0001, 0.7097], ["O", 0.7143, 0.4939, 0.828], ["Mg", 0.7137, 0.6674, 0.5179], ["Mg", 0.7547, 0.0895, 0.7855], ["O", 0.336, 0.5053, 0.9577], ["O", 0.6584, 0.7749, 0.7987], ["O", 0.8588, 0.3798, 0.9845], ["Mg", 0.7684, 0.0295, 0.6858], ["Al", 0.5306, 0.2281, 0.5788], ["O", 0.3156, 0.2385, 0.7021], ["O", 0.8401, 0.0005, 0.8301], ["Mg", 0.1322, 0.1906, 0.8244], ["Al", 0.3499, 0.6399, 0.7583], ["O", 0.751, 0.9394, 0.9556], ["Mg", 0.3, 0.8099, 0.611], ["Mg", 0.3565, 0.8461, 0.708], ["Mg", 0.0731, 0.2001, 0.5668], ["O", 0.6923, 0.2601, 0.5691], ["O", 0.5569, 0.0871, 0.6026], ["O", 0.6255, 0.6172, 0.4436], ["Mg", 0.2909, 0.5683, 0.6695], ["O", 0.1992, 0.3437, 0.5461], ["Al", 0.4678, 0.2228, 0.8154], ["Mg", 0.1324, 0.673, 0.8434], ["Mg", 0.6082, 0.2048, 0.9182], ["O", 0.2321, 0.0179, 0.9482], ["O", 0.344, 0.6424, 0.6194], ["O", 0.7747, 0.186, 0.8973], ["O", 0.3495, 0.9696, 0.7516], ["Al", 0.1664, 0.9234, 0.5534], ["O", 0.8982, 0.6695, 0.6354], ["O", 0.9139, 0.0163, 0.4723], ["O", 0.1986, 0.24, 0.882], ["Mg", 0.5488, 0.2338, 0.4781], ["Mg", 0.856, 0.6179, 0.9299], ["Al", 0.8116, 0.7978, 0.655], ["Mg", 0.0012, 0.4988, 0.6593], ["Mg", 0.1056, 0.4461, 0.7655], ["Mg", 0.3671, 0.2713, 0.8973], ["O", 0.9252, 0.0702, 0.5699], ["Mg", 0.389, 0.7257, 0.519], ["O", 0.5008, 0.4165, 0.4655], ["O", 0.0372, 0.57, 0.7201], ["O", 0.7664, 0.7102, 0.8883], ["O", 0.5013, 0.2825, 0.7598], ["Mg", 0.1067, 0.6784, 0.5032], ["O", 0.7218, 0.5645, 0.9661], ["O", 0.0955, 0.2643, 0.7656], ["O", 0.9013, 0.3688, 0.699], ["Mg", 0.8103, 0.353, 0.9203], ["Mg", 0.5402, 0.976, 0.6478], ["O", 0.4476, 0.3274, 0.6147], ["Mg", 0.8952, 0.9157, 0.5302], ["O", 0.1702, 0.0737, 0.5374], ["Mg", 0.2533, 0.2941, 0.6428], ["Mg", 0.9881, 0.0442, 0.6267], ["Mg", 0.1149, 0.1308, 0.922], ["O", 0.3756, 0.9272, 0.8448], ["Mg", 0.2975, 0.9053, 0.9038], ["Mg", 0.3662, 0.4068, 0.5079], ["O", 0.1405, 0.6207, 0.9846], ["Mg", 0.8707, 0.5197, 0.7399], ["O", 0.655, 0.3215, 0.6758], ["O", 0.3852, 0.878, 0.4393], ["O", 0.967, 0.242, 0.8482], ["O", 0.7274, 0.0031, 0.5323], ["Mg", 0.8484, 0.3611, 0.8204], ["Mg", 0.021, 0.8365, 0.9022], ["Al", 0.8919, 0.1085, 0.871], ["O", 0.4768, 0.719, 0.7281], ["O", 0.1991, 0.7639, 0.894], ["O", 0.2924, 0.2752, 0.4667], ["O", 0.6043, 0.5493, 0.6322], ["Mg", 0.5798, 0.462, 0.8652], ["O", 0.9142, 0.9175, 0.6693], ["O", 0.1742, 0.4571, 0.6425], ["Mg", 0.5422, 0.541, 0.9434], ["O", 0.9512, 0.496, 0.7964], ["Mg", 0.9941, 0.9058, 0.808], ["Mg", 0.6227, 0.8313, 0.7405], ["O", 0.4419, 0.4645, 0.6913], ["O", 0.3232, 0.1585, 0.8007], ["O", 0.4437, 0.3587, 0.8439]]}, "definitions": "The barrier for holes is the channel's valence edge less the insulator's, and that for electrons is the insulator's conduction edge less the channel's. By our own rule, the glass's valence edge passes over one filled level for every 20 anions, which in oxides usually puts it 0.2 to 0.7 eV under the highest, and with nitrogen can put it further. Its conduction edge passes over up to as many empty levels that are spread over fewer than ten atoms.", "run_times": ["r²SCAN and HSE06 on the channel's crystal in our DFT code (8 atoms): 26 s on 16 vCPUs (Intel Xeon).", "melt, quench and vibrations of the glass with PET-MAD, 6 runs (126 atoms): 2,616 to 4,400 s each on 4 vCPUs (AMD EPYC).", "r²SCAN relaxation of the glass in our DFT code, 6 runs (126 atoms): 61 to 354 s each on 16 vCPUs (AMD EPYC, Intel Xeon).", "levels of the glass in our DFT code, once with HSE06 and twice with dielectric-dependent PBE0, 6 runs (126 atoms): 252 to 393 s each on 16 vCPUs (AMD EPYC, Intel Xeon).", "melt and quench of the insulator on the channel with PET-MAD, 10 runs (251 atoms): 1,378 to 1,788 s each on 16 vCPUs (AMD EPYC).", "r²SCAN relaxation of the stack in our DFT code, 10 runs (251 atoms): 93 to 229 s each on 16 vCPUs (AMD EPYC, Intel Xeon)."]}